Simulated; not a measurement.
{"formula": "LiAl3", "space_group": "Pm-3m", "property": "the elastic constants, and the bulk, shear and Young's moduli", "method": {"name": "small strains, starting from the crystal as relaxed in SCAN", "program": "VASP 6.6.1", "run_in": "SCAN", "as_run": ["VASP strained the relaxed crystal, in SCAN."], "in_general": "The cell is strained slightly along each independent direction, its atoms are relaxed, and the elastic constants are read from the stresses, in the ground state's own method and magnetic order. The moduli are Hill's means for a dense polycrystal at 0 K. They say how a perfect crystal gives at first, and nothing of when it yields or breaks. Our DFT code, VASP or ABINIT gives the forces and stresses, and our own scripts fit the constants to them. Outside our DFT code they also relax the atoms, and they correct VASP's stress for its cutoff."}, "notes": ["VASP strained the relaxed crystal, in SCAN."], "structure": {"cell": {"a": 3.992}, "sites": [["Li", "1a", 0, 0, 0], ["Al", "3c", 0, 0.5, 0.5]], "relaxed_in": "SCAN", "starting_structure": "a calculated one from the Materials Project"}, "values": {"bulk_modulus_in_GPa": 71, "shear_modulus_in_GPa": 48, "Young's_modulus_in_GPa": 118}, "notes_on_the_results": {"notes": ["Elastic constants in GPa (atoms relaxed under strains of about 2%): C₁₁ = 149, C₁₂ = 31.5, C₄₄ = 42.6.", "A polycrystal, by Hill's mean: bulk modulus 70.8 GPa, shear modulus 48.5 GPa, Young's modulus 118 GPa, Poisson's ratio 0.22."]}, "run_times": {"this_calculation": ["The learned potential PET-OMat, finite-difference Hessian to precondition DFT's relaxation, 2 runs (4 atoms): 1 s each on 4 vCPUs (AMD EPYC).", "VASP, SCAN relaxation in a fixed cell for the elastic constants, 2 runs (4 atoms, 19×19×19 k-mesh, 1 step): 78 s to 3.6 min each on 16 vCPUs (AMD EPYC).", "Together these used 78 vCPU-minutes."]}}